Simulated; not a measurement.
{"formula": "AgZnRuF6", "space_group": "P-31c", "property": "electric field gradients and quadrupole couplings", "method": {"name": "r²SCAN", "program": "dft", "known_error": "In our tests on 74 crystals, none a known magnet or with a U, 83 quadrupole couplings lay typically 10% from the measured ones, but small ones can be far off, and in four salts with nearly degenerate d orbitals Fe's Mössbauer splittings were mostly 1.6 to 3 times too large."}, "notes": ["The gradients are for atoms at rest. Vzz is the tensor's principal value of largest size. A coupling is the size of eQVzz/h, for the isotope's tabulated quadrupole moment Q (Stone, IAEA, INDC(NDS)-0833, 2021).", "The gradients are those of the magnetic state, whose order, uneven filling of the orbitals or slight distortion can give a site a gradient or an asymmetry that the structure's symmetry forbids. Where it makes a site's atoms differ, the largest is given. An NQR line leaves out the hyperfine field of that order, which would split it.", "The remaining notes are on the crystal's structure and ground state.", "r²SCAN can choose the wrong magnetic order, or give one to a crystal that really has none."], "caution": "Some of these results are doubtful; see the notes after them.", "values": {"sites": {"Ag": {"Vzz_1e21_V_per_m2": -2.33, "asymmetry": 0.0}, "Zn": {"Vzz_1e21_V_per_m2": 2.38, "asymmetry": 0.0, "Vzz_axis": "along c", "isotope": "67Zn", "quadrupole_coupling_size_MHz": 7.03, "highest_NQR_line_MHz": 2.11}, "Ru": {"Vzz_1e21_V_per_m2": 18.0, "asymmetry": 0.0, "isotope": "101Ru", "quadrupole_coupling_size_MHz": 200, "highest_NQR_line_MHz": 60.0}, "F": {"Vzz_1e21_V_per_m2": -9.95, "asymmetry": 0.95}}}, "structure": {"cell": {"a": 5.374, "c": 10.236}, "sites": [["Ag", "2b", 0, 0, 0], ["Zn", "2c", "1/3", "2/3", 0.25], ["Ru", "2d", "2/3", "1/3", 0.25], ["F", "12i", 0.0048, 0.3593, 0.6473]], "relaxed_in": "r²SCAN", "starting_structure": "a calculated one from the Alexandria database"}, "ground_state": {"method": "r²SCAN", "program": "dft", "energy_above_hull_meV_per_atom": 54, "magnetic_order": "antiferromagnetic", "kind_of_order_is_decided_in_this_method": false}, "notes_on_the_results": {"notes": ["Where the asymmetry is near 1, Vzz's sign and axis say little.", "The remaining notes are on the crystal's structure and ground state.", "The magnetic order is undecided, since the states that were compared may fill their orbitals differently.", "Without a U, the gap in r²SCAN of a compound with moments on an open d shell can be several times too narrow.", "The ground state leaves out spin–orbit coupling, which is strong on Ru, and can change or remove the moments, and with them the order and any gap."]}, "run_times": {"this_property": ["r²SCAN single point with electric field gradients (18 atoms, 168 k-points, spin-polarised): 5.3 min on 16 vCPUs (AMD EPYC)."]}}